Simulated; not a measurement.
{"formula": "GaAl3O6", "space_group": "R-3", "property": "point defect", "of": {"defect": "interstitial O"}, "method": {"name": "HSE06 supercell at one k-point, with the atoms held where r²SCAN left them after a search in PBEsol, and corrected for its size", "program": "VASP 6.6.1, with our DFT code for the band gap and the permittivities, and pydefect 0.10.1 for the correction", "known_error": "This sort of defect wasn't checked systematically, but donors' levels deeper than 0.1 eV were 0.3 eV from measured ones on average, and anion vacancies' 0.5 eV."}, "notes": ["Charges from +2 to −2 were calculated, in a supercell of 80 atoms whose images lie 9.6 Å apart. There, at one mean-value k-point, away from Γ, VASP relaxed 18 defect structures with PBEsol, and then, with r²SCAN, the best at each charge that the defect held. A relaxation stops, often at its first step in the second functional, once it is predicted to gain under 4 meV more in the first or 8 meV in the second, and that gain is counted. One that runs out of steps may have up to 50 meV left. The size correction (after Kumagai and Oba) uses a static permittivity of 10.0 to 12.8 by axis.", "Each charge's spin was chosen in PBEsol, at a k-point that splits degenerate levels, so a higher one may be the true one. Only its likeliest places were calculated, so a lower one may have been missed. Only the nearest neighbours are listed, so longer bonds may be left out.", "The remaining notes are on the crystal's structure and ground state.", "The gap in r²SCAN is typically 20 to 30% too narrow, by our tests."], "caution": "Some of these results are doubtful; see the notes after them.", "structure": {"cell": {"a": 4.816, "c": 26.233}, "sites": [["Ga", "6c", 0, 0, 0.0722], ["Al", "6c", 0, 0, 0.1751], ["Al", "6c", 0, 0, 0.3246], ["Al", "6c", 0, 0, 0.4272], ["O", "18f", 0.0011, 0.3114, 0.1259], ["O", "18f", 0.0115, 0.7051, 0.3746]], "relaxed_in": "r²SCAN", "starting_structure": "an ordered model of a disordered alloy, made by putting other elements into a structure from the Materials Project or the Crystallography Open Database and relaxing it with the learned potential PET-OMat"}, "values": {"host_band_gap_eV": 6.88, "stable_charges": [1, 0, -2], "transition_levels": [{"charges": "+1/0", "above_valence_band_eV": 1.45, "below_conduction_band_eV": 5.44}, {"charges": "0/-2", "above_valence_band_eV": 3.88, "below_conduction_band_eV": 3.0}]}, "ground_state": {"method": "r²SCAN", "program": "our DFT code", "energy_above_hull_meV_per_atom": 13, "magnetic_order": "none"}, "notes_on_the_results": {"notes": ["VASP then ran HSE06 on five of the defect's structures and on the perfect cell, with the atoms held. Those are the states that were stable in r²SCAN or might become so, and the hybrid hasn't tested any other charge. The valence-band top is the perfect cell's highest level, moved by r²SCAN's step from its k-point to the true top, and the gap of 6.9 eV is HSE06's by our DFT code.", "As the Fermi level rises through the gap, the defect's charge goes from +1 to 0, then −2. (+1/0) lies 1.45 eV above the valence-band top and 5.44 eV below the conduction-band bottom. (0/−2) lies 3.88 eV above the valence-band top and 3.00 eV below the conduction-band bottom. It takes more than one electron at once (negative U), and there the charge −1 lies 0.25 eV higher.", "Counting from the valence-band top, the study from r²SCAN's energies, in the same gap, has (+2/+1) at 0.42 eV; (+1/0) at 1.69 eV; (0/−2) at 3.89 eV.", "At a charge of −2, it has 3 Al at 1.86 to 2.02 Å, 1 Ga at 2.00 Å and 2 O at 2.19 Å, and one O atom has moved 1.2 Å away from it. At a charge of 0, it has 1 O at 1.48 Å, and one O atom has moved 0.7 Å away from it. At a charge of +1, with one unpaired electron and 54% of the atoms' spin on one O, it has 1 O at 1.40 Å.", "At a charge of +1, HSE06 leaves a force of 2.0 eV/Å, net of any in the perfect cell, on an atom, so that state might gain up to some tenths of an eV by relaxing.", "HSE06 often makes so wide a gap too narrow, by a few tenths of an eV or, in the widest, by over 2 eV, so levels may lie further from one edge or both than is given, and one just inside the true gap may be missed."]}, "run_times": {"this_property": ["Our DFT code, r²SCAN single point (20 atoms, 50 k-points): 4 s on 4 vCPUs (AMD EPYC 9R45).", "Our DFT code, HSE06 single point with band energies (20 atoms, 32 k-points, bands at 1 k-point): 32 s on 16 vCPUs (AMD EPYC).", "Our DFT code, r²SCAN single point with band energies (20 atoms, 108 k-points, bands at 4 k-points): 10 s on 4 vCPUs (AMD EPYC).", "Our DFT code, r²SCAN DFPT Γ-point phonons, permittivity and Born charges with their ground state (20 atoms, 50 k-points, 50-point k-mesh for the density and further k-points of its own for the field's response): 23 s on 16 vCPUs (AMD EPYC).", "pydefect, finite-size charge corrections, 20 runs: 2 s each on 4 vCPUs, summing to 40 s.", "Its runs, timed or not, include those on the perfect crystal, and the semilocal search for the defect's structures."]}}